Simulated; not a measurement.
{"formula": "La5Mg", "space_group": "P4/mmm", "property": "relaxed structure and formation energy", "method": {"name": "r²SCAN", "program": "dft", "known_error": "On alloys and other crystals with few anions or none in our tests, it missed measured formation enthalpies by 0.05 eV per atom and volumes by 1.5% on average. Its competing phases and elements may have used any of our builds. Put on one zero, their energies agreed within 0.13 meV per atom in nine of ten, but about one magnetic run in fifty ended in another state."}, "notes": ["The hull is built from a list of measured and predicted phases of these elements, in the same method. Most of those were relaxed by a learned potential and then loosely by DFT, which in a few left the potential's cell as it was.", "The states at the Fermi level are averaged over about 0.1 eV.", "A label such as La1 counts that element's sites, in the structure's order.", "The formation energy is relative to double hcp La and hcp Mg.", "r²SCAN can give a metal moments that are too large, or that the real one lacks, and can choose the wrong order."], "values": {"formation_energy_eV_per_atom": -0.054, "energy_above_hull_meV_per_atom": 1, "cohesive_energy_eV_per_atom": 3.61, "band_gap_eV": 0.0, "states_at_fermi_level_per_eV_per_atom": 1.18, "unenhanced_sommerfeld_coefficient_mJ_per_K2_per_mol_of_atoms": 2.77, "density_g_per_cm3": 5.47, "volume_Å3_per_atom": 36.36, "magnetic_order": "antiferromagnetic", "kind_of_order_is_decided_in_this_method": true, "net_moment_μB_per_formula_unit": 0.0, "dimensions_of_bonding": 3, "is_polar": false, "nearest_neighbours_Å": {"La–Mg": 3.47, "La–La": 3.77}, "neighbours": {"La1": "12 La (8 at 3.77 and 4 at 3.84 Å) [cuboctahedron]", "La2": "4 Mg at 3.47 Å and 8 La (4 at 3.77 and 4 at 3.84 Å)", "La3": "12 La (8 at 3.77 and 4 at 3.84 Å) [cuboctahedron]", "Mg": "8 La at 3.47 Å"}, "shortest_distances_of_other_pairs_Å": {"Mg–Mg": 3.84}, "energy_above_that_mixture_meV_per_atom": 1}, "structure": {"cell": {"a": 3.835, "c": 14.832}, "sites": [["La", "1a", 0, 0, 0], ["La", "2g", 0, 0, 0.3538], ["La", "2h", 0.5, 0.5, 0.177], ["Mg", "1d", 0.5, 0.5, 0.5]], "relaxed_in": "r²SCAN", "before_relaxation": {"source": "a calculated one from the Alexandria database", "space_group": "P4/mmm", "cell": {"a": 3.776, "c": 14.678}, "sites": [["La", "1a", 0, 0, 0], ["La", "2g", 0, 0, 0.3508], ["La", "2h", 0.5, 0.5, 0.1789], ["Mg", "1d", 0.5, 0.5, 0.5]]}}, "notes_on_the_results": {"notes": ["DFT reaches this structure both by itself and after a learned potential has taken the relaxation's first steps. No distortion of lower symmetry was looked for, except any that an order of spins or orbitals brings, so the crystal may be unstable against one.", "Another structure of this formula, one from the Materials Project in space group R32, lies 19 meV per atom above the crystal."]}, "run_times": {"relaxation_and_ground_state": ["The learned potential PET-MAD, first guess at the structure, which DFT may not use (6 atoms): 10 s on 4 vCPUs (AMD EPYC).", "r²SCAN single point, 15 runs: from 6 s (6 atoms, 243 k-points, light settings) to 29 s (6 atoms, 243 k-points, spin-polarised, light settings) on 4 vCPUs (AMD EPYC), summing to 4.8 min.", "r²SCAN single point, 3 runs (12 atoms, 128 k-points, spin-polarised, light settings): 19 to 29 s each on 16 vCPUs, summing to 69 s.", "r²SCAN relaxation, 5 runs (6 atoms, spin-polarised): from 19 s (196 k-points, 6 steps) to 95 s (196 k-points, 5 steps) on 16 vCPUs, summing to 3.3 min.", "r²SCAN relaxation (6 atoms, 72 k-points, spin-polarised, 6 steps): 31 s on 4 vCPUs (AMD EPYC).", "r²SCAN single point with band energies (6 atoms, 392 k-points, bands at 111 k-points, spin-polarised): 29 s on 16 vCPUs (AMD EPYC).", "Together these used 1.7 vCPU-hours."]}}